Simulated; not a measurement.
{"formula": "Sc3Ag4Ge2Si2", "space_group": "Immm", "property": "Bader charges", "method": {"name": "r²SCAN, with Bader's analysis of the density", "program": "our DFT code", "known_error": "In our tests on over 100 crystals, our DFT code's and VASP's mean charges of an element differed by 0.01 e in the median, and by about 0.3 e at most, in perchlorates, where our DFT code's match a calculation with all the electrons."}, "notes": ["A Bader charge is not an oxidation state: in a salt it's usually smaller, and in an alloy it also counts how the atoms share the space.", "Our own script averages the atoms' charges, and gives any maximum of the density on a bond between two like atoms of a non-metal or metalloid to those atoms.", "Electrons between the atoms, as in an electride, count as an atom's unless the density has a maximum there."], "values": {"mean_charges_e": {"Sc": 1.58, "Ag": -0.49, "Ge": -1.07, "Si": -0.33}, "mean_basin_volumes_Å3": {"Sc": 12.2, "Ag": 19.1, "Ge": 24.6, "Si": 17.7}}, "structure": {"cell": {"a": 4.115, "b": 6.968, "c": 13.784}, "sites": [["Sc", "2a", 0, 0, 0], ["Sc", "4j", 0.5, 0, 0.3769], ["Ag", "8l", 0, 0.3001, 0.3254], ["Ge", "4h", 0, 0.1837, 0.5], ["Si", "4i", 0, 0, 0.2162]], "relaxed_in": "r²SCAN", "starting_structure": "a calculated one from the Open Quantum Materials Database"}, "ground_state": {"method": "r²SCAN", "program": "our DFT code", "energy_above_hull_meV_per_atom": 79, "magnetic_order": "none"}, "run_times": {"this_property": ["Our DFT code, r²SCAN single point with Bader charges (11 atoms, 432 k-points): 19 s on 4 vCPUs (AMD EPYC)."]}}